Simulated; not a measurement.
{"formula": "Zr2Te2Se", "space_group": "P-3m1", "property": "Bader charges", "method": {"name": "r²SCAN+rVV10, with Bader's analysis of the density", "program": "our DFT code", "known_error": "In our tests on over 100 crystals, our DFT code's and VASP's mean charges of an element differed by 0.01 e in the median, and by about 0.3 e at most, in perchlorates, where our DFT code's match a calculation with all the electrons."}, "notes": ["A Bader charge is not an oxidation state: in a salt it's usually smaller, and in an alloy it also counts how the atoms share the space.", "Our own script averages the atoms' charges, and gives any maximum of the density on a bond between two like atoms of a non-metal or metalloid to those atoms.", "Electrons between the atoms, as in an electride, count as an atom's unless the density has a maximum there.", "The values leave out spin–orbit coupling."], "values": {"mean_charges_e": {"Zr": 1.64, "Te": -0.85, "Se": -1.59}, "mean_basin_volumes_Å3": {"Zr": 14.9, "Te": 38.9, "Se": 25.8}}, "structure": {"cell": {"a": 3.926, "c": 9.995}, "sites": [["Zr", "2d", "1/3", "2/3", 0.1489], ["Te", "2d", "1/3", "2/3", 0.6687], ["Se", "1a", 0, 0, 0]], "relaxed_in": "r²SCAN+rVV10", "starting_structure": "a calculated one from the Alexandria database"}, "ground_state": {"method": "r²SCAN+rVV10", "program": "our DFT code", "energy_above_hull_meV_per_atom": 77, "magnetic_order": "none"}, "run_times": {"this_property": ["Our DFT code, r²SCAN+rVV10 single point with Bader charges (5 atoms, 845 k-points): 20 s on 4 vCPUs (AMD EPYC)."]}}